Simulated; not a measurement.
{"material": "bilayer NbRuTe₄", "family": "van der Waals bilayers", "design": {"layer": "NbRuTe4"}, "joint": "bilayer NbRuTe₄", "method": "Two layers in vacuum, at 0 K, with their atoms and lattice relaxed in r²SCAN+rVV10 (PAW, 500 eV, and 700 eV for the lattice). They are also pressed up to 1.2 Å closer and relaxed again, and the lower minimum is kept. Stiffnesses are those between the layers' centres of mass, with each plane of atoms free to move as a whole, and that for shear is the mean of two directions. The parted layers keep the joint's lattice. Where a crystal has two unlike gaps that alternate, only one is calculated. Band gaps are found on a k-mesh, where any spin–orbit shift is r²SCAN's, and any shift to HSE06 is interpolated from a mesh that may be coarser. Energies and forces have no spin–orbit coupling or dipole correction. No other stacking, magnetic order or charge-density wave is sought.", "check_against_measurements": {"summary": "Against the shear modes of few-layer graphene, hBN and 18 stacks of chalcogenides, measured by Raman scattering or pump and probe, the mean shear stiffness was 38% off in a change between two of them, and it met the check's bar only without Bi₂Te₃ (Zhao et al., 2014), which had been set aside beforehand. It was too low in every case, and by 26 to 62% in the tellurides, among them MnBi₂Te₄ (Bartram et al., 2022), the only magnet or ternary, and one crystal's softer direction was threefold off (Froehlicher et al., 2017). Against breathing modes the normal stiffness was too low in 17 of 20 crystals, and most of its error is from Bi₂Te₃ and MnBi₂Te₄, whose measurements others contradict. The gap was 0.15 Å wider on average than 26 bulk crystals' (Crystallography Open Database), or 0.08 Å without the four whose outermost atoms are pnictogens. The work of separation missed its bar, and at 0.19 J/m² off in a change did no better than predicting none.", "properties": {"shear stiffness": {"bar": "met", "least_change_taken_as_resolved": "40%"}, "normal stiffness": {"bar": "missed, with an error in a change of 76% on all 20 crystals, against a bar of 28%, and 104% for predicting no change", "least_change_taken_as_resolved": "80%"}, "gap between the layers": {"bar": "missed, with an error in a change of 0.33 Å, against a bar of 0.15, and 0.64 for predicting no change", "least_change_taken_as_resolved": "0.35 Å"}}, "failed": {"work of separation": "an error in a change of 0.19 J/m², against a bar of 0.10 and 0.19 for predicting no change"}}, "start": "The layers began as they lie in a library's structure of the crystal, which a learned potential had relaxed. The library doesn't list that structure as measured. Their gap began at 2.86 Å. Once relaxed, they were pressed 1.2 Å closer and relaxed again, which led to the same energy, within 0.002 J/m².", "spins": "The calculation has no spin polarisation.", "k_mesh": [15, 5], "values": {"normal_stiffness_GPa_per_nm": 52.0, "breathing_mode_per_cm": 24.0, "breathing_mode_share_of_rigid_motion": 0.99, "shear_stiffness_GPa_per_nm": 23.2, "shear_modes_per_cm": [10.6, 20.1], "gap_between_outermost_nuclei_angstrom": 2.63, "nearest_atoms": "Te–Te", "nearest_distance_angstrom": 3.77, "work_of_separation_J_per_m2": 0.375, "rigid_pull_angstrom_and_J_per_m2": [[-0.3605, 0.0601], [-0.1805, 0.0123], [-0.0005, 0.0], [0.1795, 0.0083], [0.3595, 0.0278], [0.5395, 0.0536], [0.7195, 0.0824], [0.8995, 0.1119], [1.0795, 0.1408]], "one_layer_as_it_lies_in_the_joint": {"method": "r²SCAN+rVV10 without spin–orbit coupling", "band_gap_eV": 0}, "bilayer": {"method": "r²SCAN+rVV10 without spin–orbit coupling", "band_gap_eV": 0}}, "structure_before_relaxing": {"lattice_angstrom": [[3.7284, 0.0, 0.0], [0.0, 12.7431, 0.0], [0.0, 0.0, 25.92]], "symbols": ["Nb", "Ru", "Te", "Te", "Te", "Te", "Te", "Te", "Nb", "Ru", "Te", "Te", "Nb", "Te", "Te", "Te", "Ru", "Te", "Nb", "Te", "Te", "Ru", "Te", "Te"], "positions_angstrom": [[1.864, 0.653, 9.614], [0.0, 3.05, 9.436], [1.864, 2.438, 7.607], [0.0, 1.374, 11.53], [0.0, 11.836, 8.083], [1.864, 10.817, 10.995], [1.864, 4.42, 10.85], [0.0, 5.481, 8.203], [0.0, 9.257, 9.444], [1.864, 6.85, 9.616], [1.864, 8.525, 7.531], [0.0, 7.466, 11.441], [0.0, 12.09, 16.473], [1.864, 11.369, 18.389], [1.864, 0.907, 14.942], [0.0, 1.926, 17.854], [1.864, 9.693, 16.295], [0.0, 10.305, 14.465], [1.864, 3.486, 16.303], [0.0, 8.323, 17.708], [1.864, 7.262, 15.061], [0.0, 5.893, 16.475], [0.0, 4.218, 14.39], [1.864, 5.277, 18.299]], "layer": [0, 0, 0, 0, 0, 0, 0, 0, 0, 0, 0, 0, 1, 1, 1, 1, 1, 1, 1, 1, 1, 1, 1, 1]}, "structure": {"lattice_angstrom": [[3.6979, 0.0, 0.0], [0.0, 12.5298, 0.0], [0.0, 0.0, 25.92]], "symbols": ["Nb", "Ru", "Te", "Te", "Te", "Te", "Te", "Te", "Nb", "Ru", "Te", "Te", "Nb", "Te", "Te", "Te", "Ru", "Te", "Nb", "Te", "Te", "Ru", "Te", "Te"], "positions_angstrom": [[1.849, 0.628, 9.676], [0.0, 2.929, 9.48], [1.849, 2.389, 7.65], [0.0, 1.281, 11.599], [0.0, 11.625, 8.11], [1.849, 10.58, 11.077], [1.849, 4.305, 10.882], [0.0, 5.338, 8.232], [0.0, 9.037, 9.528], [1.849, 6.728, 9.693], [1.849, 8.388, 7.601], [0.0, 7.247, 11.515], [0.0, 11.892, 16.395], [1.849, 11.233, 18.319], [1.849, 0.887, 14.857], [0.0, 1.985, 17.746], [1.849, 9.604, 16.19], [0.0, 10.133, 14.366], [1.849, 3.498, 16.148], [0.0, 8.196, 17.623], [1.849, 7.209, 14.931], [0.0, 5.81, 16.332], [0.0, 4.159, 14.229], [1.849, 5.276, 18.158]], "layer": [0, 0, 0, 0, 0, 0, 0, 0, 0, 0, 0, 0, 1, 1, 1, 1, 1, 1, 1, 1, 1, 1, 1, 1]}, "run_times": ["r²SCAN+rVV10 relaxation of the lattice in the DFT code, 2 runs (24 atoms): 1,312 to 1,336 s each on 16 vCPUs (AMD EPYC, Intel Xeon).", "r²SCAN+rVV10 relaxation, 3 runs (12 to 24 atoms): 84 to 138 s each on 16 vCPUs (AMD EPYC, Intel Xeon).", "r²SCAN+rVV10 single points, 13 runs (24 atoms): 163 to 1,007 s each on 16 vCPUs (AMD EPYC, Intel Xeon).", "r²SCAN+rVV10 band edges, 2 runs (12 to 24 atoms): 36 to 112 s each on 16 vCPUs (AMD EPYC)."]}